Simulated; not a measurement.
{"conductor": "MoP (WC type)", "boundary": "(10-12) twin boundary", "disorientation_deg": 83, "series": ["The resistance of grain boundaries in MoP (WC type): twins by 180° on planes through [1-210]", "The resistance of grain boundaries in MoP (WC type): twins by 180° about the boundary's normal", "The resistance of the (10-12) twin boundary in WC type conductors"], "method": "Landauer transmission at zero bias between two semi-infinite perfect crystals, from plane-wave PAW DFT in our DFT code, in r²SCAN, PBEsol and LAK (the meta-GGA of Lebeda, Aschebrock and Kümmel), all on one structure. The junction's potential comes from a slab of 70 atoms, with about 15 Å or more of each crystal, k-points that span 57 Å or more, Fermi–Dirac occupations at 300 K and no search for lower electronic states. Each crystal's potential comes from a bulk run of its own. The plane waves fade out smoothly around 450 eV in r²SCAN, 300 eV in PBEsol and 570 eV in LAK. The conductance per area, G, is averaged over the electrons' energies at 300 K, with the atoms at rest, and is summed over 556 inequivalent k-points in r²SCAN, which the program refined. With G₁ and G₂ the perfect crystals' ballistic conductances, the specific resistance is 1/G − (1/G₁ + 1/G₂)/2, a formula that takes the arriving electrons' directions to be randomised. 1 fΩ m² is 10⁻¹⁵ Ω m². In r²SCAN, PBEsol and LAK we left out the program's second self-consistent run, at 300 K and on refined k-points.", "structure_found_by": "The clean boundary is flat, ordered and at 0 K. 921 trials on interatomic potentials, ranked by the learned potential PET-MAD, proposed its forms, at the crystal's own composition. r²SCAN relaxed the best in a periodic bicrystal, whose boundaries are about 13 Å apart, and this is the lowest that ended soundly, or the simplest that ties with it. It was then set between two perfect crystals at r²SCAN's lattice, which were held at the offset of that bicrystal's grains, and r²SCAN relaxed the 18 Å between them again, in a slab with about 7 Å or more of each.", "tests": "On 15 ordered grain boundaries in 11 conductors, 25 Å of each crystal in the slab changed the resistance by at most 0.5%. Relaxing a region about 10 Å thicker around each of those boundaries changed its resistance by at most 2%. As a second code, SIESTA with TBtrans repeated 200 of our smaller ordered boundaries in PBEsol, on the same structures and by the same formula. Of those, 95 had a guest, and 183 were drawn at random. It gave no result on 2 more. Our DFT code's whole resistance differed from SIESTA's by a median 1.3%, and by at most 20%.", "lab_check": "We found no usable measurement of the resistance of a boundary or fault in such a compound. On elemental metals' clean boundaries this method missed its lab check, as in earlier studies, since real polycrystals resisted up to several times as much.", "results": {"r²SCAN": {"specific_resistance_fOhm_m2": 1.11, "conductance_per_fOhm_m2": 0.4009, "perfect_crystal's_ballistic_conductance_per_fOhm_m2": 0.721, "percent_of_channels_reflected": 44.4, "program's_estimate_of_the_k_sum's_error_in_the_conductance_percent": 0.6}, "PBEsol": {"specific_resistance_fOhm_m2": 1.09, "conductance_per_fOhm_m2": 0.4095, "perfect_crystal's_ballistic_conductance_per_fOhm_m2": 0.737, "percent_of_channels_reflected": 44.4, "program's_estimate_of_the_k_sum's_error_in_the_conductance_percent": 0.6}, "LAK": {"specific_resistance_fOhm_m2": 1.12, "conductance_per_fOhm_m2": 0.3938, "perfect_crystal's_ballistic_conductance_per_fOhm_m2": 0.707, "percent_of_channels_reflected": 44.3, "program's_estimate_of_the_k_sum's_error_in_the_conductance_percent": 0.7}}, "range_across_methods_as_percent_of_their_mean": 3.6, "resistivity_that_one_such_boundary_across_a_line_every_10_nm_would_add_uOhm_cm": {"r²SCAN": 11.1, "PBEsol": 10.9, "LAK": 11.2}, "copper_calculated_likewise": {"boundary": "Σ5 (210)[001] symmetric tilt boundary", "specific_resistance_fOhm_m2": {"r²SCAN": 0.142, "PBEsol": 0.14, "LAK": 0.146}, "this_boundary's_over_that": {"r²SCAN": 7.8, "PBEsol": 7.8, "LAK": 7.7}}, "the_boundary": {"about": "In r²SCAN, for the clean boundary in the periodic bicrystal. A bond joins unlike atoms within 3.07 Å. An atom is disturbed if its neighbours lie, as a root mean square, over a tenth of the shortest bond from their places in either grain.", "lattice_constants_A": [3.235, 3.235, 3.181], "energy_J_m2": 1.36, "excess_volume_A3_per_A2": 0.09, "repeat's_area_A2": 20.8, "the_boundary's_plane_is": "no mirror or glide plane", "disturbed_atoms_per_nm2": 28.8, "net_bonds_missing_per_nm2": 9.6, "shortest_distances_A": {"bicrystal": {"Mo–Mo": 2.91, "Mo–P": 2.36, "P–P": 2.84}, "bulk": {"Mo–Mo": 3.18, "Mo–P": 2.45, "P–P": 3.18}}}, "its_electrons": {"method": "r²SCAN", "percent_reflected_at_0.15_eV_below_the_Fermi_level_at_it_and_0.15_eV_above": [47, 44, 45], "least_and_most_Bader_charge_e": {"between_the_crystals": {"Mo": [0.66, 0.83], "P": [-0.87, -0.68]}, "in_the_lower_crystal": {"P": -0.81, "Mo": 0.81}}}, "structure": {"repeat_in_the_plane_A": [[3.2352, 0.0, 0.0], [0.0, 6.4437, 0.0]], "lower_crystal": {"fills_the_heights_below_A": 3.365, "vectors_A": [[-3.2352, 0.0, 0.0], [0.0, -6.4437, 0.0], [1.6176, 2.4365, 1.3833]], "atoms_A": [["Mo", 2.426, 4.073, 6.593], ["P", 0.809, 4.1, 8.437]]}, "atoms_between_A": [["Mo", 2.426, 5.645, 3.828], ["P", 2.426, 3.232, 4.284], ["Mo", 0.809, 1.634, 5.212], ["P", 0.809, 5.671, 5.679], ["Mo", 2.426, 4.073, 6.584], ["P", 2.426, 1.658, 7.053], ["Mo", 0.809, 0.075, 8.004], ["P", 0.809, 4.12, 8.417], ["Mo", 2.426, 2.521, 9.325], ["P", 2.426, 0.118, 9.852], ["Mo", 0.809, 4.93, 10.791], ["P", 0.809, 2.574, 11.134], ["Mo", 2.426, 1.041, 12.1], ["P", 2.426, 4.389, 12.609], ["Mo", 0.809, 5.701, 13.752], ["P", 0.809, 1.606, 13.985], ["Mo", 2.426, 3.228, 14.86], ["P", 2.426, 5.658, 15.54], ["Mo", 0.809, 0.837, 16.378], ["P", 0.809, 3.213, 16.769], ["Mo", 2.426, 4.778, 17.756], ["P", 2.426, 0.782, 18.21], ["Mo", 0.809, 2.39, 19.118], ["P", 0.809, 4.781, 19.602], ["Mo", 2.426, 6.375, 20.508], ["P", 2.426, 2.347, 20.968]], "upper_crystal": {"fills_the_heights_above_A": 21.433, "vectors_A": [[3.2352, 0.0, 0.0], [0.0, 6.4437, 0.0], [-1.6176, -2.4365, 1.3833]], "atoms_A": [["Mo", 0.809, 2.371, 19.128], ["P", 2.426, 2.344, 20.972]]}}, "run_times": ["r²SCAN relaxation between two leads, in our DFT code (46 atoms): 126 s on 16 vCPUs (Intel Xeon).", "r²SCAN transmission in our DFT code (70 atoms): 1,174 s on 16 vCPUs (Intel Xeon Platinum 8488C).", "PBEsol transmission in our DFT code (70 atoms): 595 s on 16 vCPUs (Intel Xeon 6975P-C).", "LAK transmission in our DFT code (70 atoms): 1,412 s on 16 vCPUs (AMD EPYC 9755)."]}